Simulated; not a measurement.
{"formula": "LiTl3Zr3S8", "space_group": "R-3m", "property": "orbital make-up of the electronic states", "method": {"name": "r²SCAN, with Löwdin's projections of the states", "program": "our DFT code", "known_error": "In our tests on 61 crystals, our DFT code and VASP agreed within 0.05 eV on a centre and 1 point on a share nine times in ten, but another choice of orbitals often changes a share by 10 to 60% of itself, and typically moves a centre by 0.1 eV, or by 0.3 for an early metal's d and 0.7 for a metal's p."}, "notes": ["Our DFT code projects the states on free atoms' orbitals, made orthogonal by Löwdin's method, and our own script averages over energy, so counts and shares are approximate.", "A shell's centre is the mean energy of the middle 80% of its filled states, over all its element's atoms, and its marks are the means around their 10% and 90% points. Its count includes its share of the bonds, so a formally empty shell has one too.", "Energies are from the valence-band top, and states are counted down to −17 eV. A shell may have gaps between its marks, so its centre is a mean and needn't be a level. Weight in a distant band can pull a mark far out, and the centre too.", "The shares of the highest filled and the lowest empty state are means over any states that are degenerate with them. Those within 0.3 eV can differ, since a flatter band nearby can outweigh that state.", "The rest of the states lies in shells that aren't named, such as most elements' outer s, or in no orbital, as between the atoms. Most metals' empty p shells aren't projected on, so their neighbours' counts and shares take in part of that weight.", "These states are calculated without spin–orbit coupling, which would split Tl 6p."], "caution": "The crystal's structure or ground state is in some doubt; see the notes after the results.", "values": {"filled_shells": {"Tl 6s": {"electrons_per_atom": 1.8, "centre_eV": -4.68, "lower_mark_eV": -6.5, "upper_mark_eV": -1.6}, "Tl 6p": {"electrons_per_atom": 0.9, "centre_eV": null, "lower_mark_eV": null, "upper_mark_eV": -1.8}, "Zr 4d": {"electrons_per_atom": 2.6, "centre_eV": null, "lower_mark_eV": null, "upper_mark_eV": -1.6}, "S 3p": {"electrons_per_atom": 4.7, "centre_eV": -2.5, "lower_mark_eV": -4.5, "upper_mark_eV": -0.8}}, "shares_within_0.3_eV_of_the_valence_band_top_percent": {"S 3p": 80, "Tl 6s": 13, "Zr 4d": 4, "Tl 6p": 1, "the rest": 2}, "shares_within_0.3_eV_of_the_conduction_band_bottom_percent": {"Zr 4d": 78, "S 3p": 13, "Tl 6p": 2, "the rest": 7}, "shares_of_the_highest_filled_state_percent": {"S 3p": 80, "Tl 6s": 18, "the rest": 2}, "shares_of_the_lowest_empty_state_percent": {"Zr 4d": 83, "S 3p": 9, "Tl 6p": 3, "the rest": 5}}, "structure": {"cell": {"a": 7.512, "c": 22.462}, "sites": [["Li", "3a", 0, 0, 0], ["Tl", "9d", 0.5, 0, 0.5], ["Zr", "9e", 0.5, 0, 0], ["S", "6c", 0, 0, 0.2681], ["S", "18h", 0.1608, 0.8392, 0.6039]], "relaxed_in": "r²SCAN", "starting_structure": "a calculated one from the Alexandria database"}, "ground_state": {"method": "r²SCAN", "program": "our DFT code", "energy_above_hull_meV_per_atom": 45, "magnetic_order": "none"}, "notes_on_the_results": {"notes": ["Part of Tl 6p lies far down, among the s bands, which pull its lower mark down to −12.6 eV, and can pull its centre too, which comes out at −5.38 eV, so neither is given as a value.", "Part of Zr 4d lies far down, among the s bands, which pull its lower mark down to −10.3 eV, and can pull its centre too, which comes out at −3.61 eV, so neither is given as a value.", "The remaining notes are on the crystal's structure and ground state.", "Without spin–orbit coupling, a narrow gap in r²SCAN of a compound of Sb, Te, Hg or Tl can be too wide as well as too narrow."]}, "run_times": {"this_property": ["Our DFT code, r²SCAN single point with density of states (15 atoms, 4×4×4 k-mesh, 9×9×9 k-mesh for the density of states): 30 s on 16 vCPUs (Intel Xeon)."]}}